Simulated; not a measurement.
{"formula": "Ir2Ga2Si", "space_group": "P-3m1", "property": "band gap", "method": {"name": "HSE06, without phonons or spin–orbit coupling", "program": "dft", "known_error": "In our tests HSE06 closed several narrow gaps, of up to 0.3 eV, and an optical one of 0.75 eV. A zero can also be false where the real crystal has a lower symmetry."}, "values": {"band_gap_eV": 0.0, "band_gap_with_spin_orbit_eV": null}, "structure": {"cell": {"a": 4.04, "c": 5.368}, "sites": [["Ir", "2d", "1/3", "2/3", 0.1525], ["Ga", "2d", "1/3", "2/3", 0.6265], ["Si", "1a", 0, 0, 0]], "relaxed_in": "r²SCAN", "starting_structure": "a calculated one from the Alexandria database"}, "ground_state": {"method": "r²SCAN", "program": "dft", "energy_above_hull_meV_per_atom": 100, "band_gap_eV": 0.0, "band_gap_with_spin_orbit_eV": 0.0, "magnetic_order": "none"}, "notes_on_the_results": {"notes": ["HSE06 with spin–orbit coupling wasn't run, since so plain a metal would have no gap with it either."]}, "run_times": {"this_property": ["HSE06 single point with band energies (5 atoms, 240 k-points, bands at 7 k-points): 17 s on 16 vCPUs (AMD EPYC)."]}}